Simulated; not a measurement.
{"material": "AlN with La on 25% of the cation sites, stress-free", "series": ["AlN with 12 X on cation sites, in a cell of 48 formula units, stress-free: the element X changes", "AlN with n La on cation sites, in a cell of 48 formula units, stress-free: the number n changes", "AlN with 12 La on cation sites, in a cell of 48 formula units, stress-free: the dopants' arrangement changes"], "method": "Plane-wave PAW DFT in our DFT code, with static nuclei, in a neutral periodic cell of 48 formula units, Al36La12N48. Structures were searched with the learned potential PET-MAD, which also proposed the steps, and relaxed on r²SCAN+rVV10's forces at the k-point (¼, ¼, ¼). Values in r²SCAN, PBEsol and LDA are each relaxed again in that functional, on its own lattice, and HSE06's are single points on the r²SCAN+rVV10 structures. Energies, gaps and charges are taken on four k-points that include Γ, after a search for lower electronic states, which also tries spin in the main method, and in the others if the gap is narrow. A gap is between the last filled and the first empty level there, a defect's included. The smooth cutoff is centred at 570 eV, or 510 eV in HSE06. The cell's size and c/a are free, and it keeps its hexagonal shape. The cations are in one fixed quasi-random arrangement. Coordinations are Hoppe's effective ones, with their weighted bond lengths. The dopants' and vacancies' sites aren't searched again in the reversed state, so it can differ in energy. Uniform reversal is a climbing elastic band on which the columns of atoms along c are held in step. The atoms are otherwise free. A barrier is its top over the starting state. That top wasn't tested for a second unstable direction, so a lower way may lie beside it. The polarisation is half the charge that a reversal moves along c, by Berry phases. Those phases, and the images' and the reversed state's energies, are at (¼, ¼, ¼). The steepest slope is the field along c at which the band's own path would run downhill throughout. Nothing is relaxed in a field, so it only estimates the intrinsic coercive field. Real films switch by nuclei and moving walls, at lower fields. The free path holds no atoms, and its barrier depends on the cell's size. It was searched with PET-MAD, on which its way between the saddles rests. The other methods have only the saddle that is highest in the main one.", "known_errors": ["The checks against measurements give mean differences, for r²SCAN+rVV10 unless another method is named. Our marks were set beforehand. A value's is in brackets, and changes between compositions or stresses have to be within 50% of their size, with 80% going the right way.", "The polarisation, against the remanent one of AlScN, AlBN, AlYN, AlGdN, GaScN and ZnMgO films: 7% off on 15 values (mark 10%); the changes are 37% off; 6 of 6 go the right way. This met our marks.", "The steepest slope of a uniform reversal's energy against its polarisation, in stress-free cells, against alloy films' coercive fields: 4.0 times as large on 9 values (mark 50%). This missed our marks. In clamped AlScN it's 6 times. Films switch by nuclei and moving walls.", "That slope's relative changes, against those of coercive fields: the changes are 39% off; 12 of 14 go the right way. This met our marks.", "Barriers have no measured values. Other dopants weren't checked, nor the effects of vacancies.", "VASP's r²SCAN+rVV10 differs by 1% on 6 barriers (of 228 meV per formula unit on average).", "In undoped crystals, on 24 barriers (of 409 meV per formula unit on average), the differences from the RPA are 3% for r²SCAN+rVV10, 4% for r²SCAN, 8% for PBEsol, 4% for LDA and 2% for HSE06.", "The free path is searched twice, the second time harder, and the lower sound one is kept. ", "Our DFT code warns that the Berry phases' mesh is coarse, but 2×2×4 k-points changed 7 polarisations by 0.2% at most.", "Another quasi-random arrangement of the dopants changed 12 uniform barriers by 4% on average, and 19 meV per formula unit at most."], "starting_state": {"r²SCAN+rVV10": {"a_A": 3.312, "c_A": 5.281, "c_over_a": 1.595, "mean_u": 0.3838, "least_and_most_buckling_of_a_column_A": [0.09, 0.85], "volume_per_cation_site_A3": 25.08, "by_element": {"Al": {"coordination": 3.9, "bond_A": 1.923, "bader_charge_e": 2.48}, "La": {"coordination": 4.1, "bond_A": 2.367, "bader_charge_e": 1.8}, "N": {"coordination": 3.2, "bond_A": 1.938, "bader_charge_e": -2.31}}}, "gap_eV": {"r²SCAN+rVV10": 2.32, "HSE06": 3.1}}, "uniform_reversal": {"by the layered hexagonal structure": {"motion": "Each buckled layer flattens, and buckles the other way.", "barrier_meV_per_formula_unit": {"r²SCAN+rVV10": 319.3, "r²SCAN": 319.7, "PBEsol": 267.0, "LDA": 272.8, "HSE06": 315.8}, "polarisation_uC_per_cm2": {"r²SCAN+rVV10": 115.7, "r²SCAN": 115.2, "PBEsol": 114.7, "LDA": 116.7}, "steepest_slope_as_a_field_there_and_back_MV_per_cm": {"r²SCAN+rVV10": [36.3, 29.2], "r²SCAN": [36.8, 29.9], "PBEsol": [34.9, 34.8], "LDA": [36.0, 36.0]}, "reversed_state's_energy_meV_per_formula_unit": {"r²SCAN+rVV10": 17.7, "r²SCAN": 17.5, "PBEsol": 16.9, "LDA": 17.3}, "r²SCAN+rVV10": {"anions'_mean_travel_against_the_cations_A": 1.226, "effective_charge_of_an_anion_over_that_travel_e": -2.96, "images": {"charge_switched_uC_per_cm2": [0.0, 3.1, 10.0, 23.6, 46.5, 78.3, 112.2, 146.6, 180.1, 205.8, 220.6, 228.1, 231.5], "energy_meV_per_formula_unit": [0.0, 18.8, 55.2, 129.3, 216.5, 290.8, 319.4, 289.7, 214.7, 131.3, 66.9, 35.7, 17.7], "largest_force_left_eV_per_A": 0.08}}, "top": {"r²SCAN+rVV10": {"a_A": 3.507, "c_A": 4.698, "c_over_a": 1.34, "mean_u": 0.4965, "least_and_most_buckling_of_a_column_A": [-0.02, 0.04], "volume_per_cation_site_A3": 25.01, "by_element": {"Al": {"coordination": 3.9, "bond_A": 1.934, "bader_charge_e": 2.48}, "La": {"coordination": 4.1, "bond_A": 2.368, "bader_charge_e": 1.8}, "N": {"coordination": 3.2, "bond_A": 1.945, "bader_charge_e": -2.31}}}, "gap_eV": {"r²SCAN+rVV10": 1.74, "HSE06": 2.39}}}}, "lowest_free_path_found": {"search": "PET-MAD relaxed 10 paths, towards 1 reversed state. The one that was kept, by its r²SCAN+rVV10 top, began as the route by the layered hexagonal structure, taken by single columns. It has 9 high summits in PET-MAD, of which r²SCAN+rVV10 refined 1.", "barrier_meV_per_formula_unit": {"r²SCAN+rVV10": 51.6, "r²SCAN": 48.7, "PBEsol": 47.3, "LDA": 50.2, "HSE06": 46.6}, "PET-MAD": {"deepest_well_on_the_way_under_both_polar_states_meV_per_formula_unit": 7}, "r²SCAN+rVV10": {"barrier_eV_per_cell": 2.48, "barrier_over_the_lowest_uniform_one": 0.16, "columns_at_the_top": {"under a fifth of the way": 3, "on their way": 2, "over four fifths of the way": 19}}, "top": {"r²SCAN+rVV10": {"a_A": 3.333, "c_A": 5.28, "c_over_a": 1.584, "mean_u": 0.5802, "least_and_most_buckling_of_a_column_A": [-0.77, 0.58], "volume_per_cation_site_A3": 25.4, "by_element": {"Al": {"coordination": 3.9, "bond_A": 1.92, "bader_charge_e": 2.48}, "La": {"coordination": 4.2, "bond_A": 2.377, "bader_charge_e": 1.82}, "N": {"coordination": 3.2, "bond_A": 1.935, "bader_charge_e": -2.31}}}, "gap_eV": {"r²SCAN+rVV10": 2.35, "HSE06": 3.07}}}, "changes": {"from": "AlN, stress-free", "the barrier to uniform reversal by the layered hexagonal structure, in meV per formula unit": {"r²SCAN+rVV10": 93.1, "r²SCAN": 84.9, "PBEsol": 72.5, "LDA": 78.7, "HSE06": 92.2, "methods_agree_on_the_sign": "yes"}, "the barrier on the lowest free path found, in meV per formula unit": {"r²SCAN+rVV10": -43.4, "r²SCAN": -42.7, "PBEsol": -45.2, "LDA": -45.8, "HSE06": -45.4, "methods_agree_on_the_sign": "yes"}, "the polarisation that reverses by the layered hexagonal structure, in μC/cm²": {"r²SCAN+rVV10": -19.3, "r²SCAN": -19.5, "PBEsol": -19.1, "LDA": -19.3, "methods_agree_on_the_sign": "yes"}}, "r²SCAN+rVV10_structure_at_the_top_by_the_layered_hexagonal_structure": {"cell_A": [[10.52, 0.0, 0.0], [0.0, 12.147, 0.0], [0.0, 0.0, 9.396]], "fractional_positions": {"Al": "0.9955 0.0066 0.9622; 0.1229 0.2496 0.0075; 0.9843 0.1594 0.2424; 0.1595 0.4293 0.1647; 0.9961 0.0087 0.4836; 0.1354 0.2659 0.4338; 0.9825 0.1712 0.6983; 0.1424 0.4087 0.7741; 0.9707 0.4991 0.9232; 0.0078 0.6797 0.2767; 0.1558 0.9261 0.2643; 0.9877 0.4975 0.5185; 0.1607 0.7690 0.4826; 0.9859 0.6719 0.6876; 0.1546 0.9223 0.6959; 0.3179 0.2563 0.2149; 0.5290 0.4060 0.2254; 0.5094 0.2556 0.4478; 0.3687 0.4904 0.9774; 0.5172 0.7313 0.9739; 0.5108 0.9034 0.2604; 0.5114 0.7474 0.4794; 0.5127 0.9061 0.6888; 0.8369 0.2452 0.9567; 0.6761 0.1542 0.2553; 0.6804 0.9910 0.4709; 0.8307 0.2484 0.4763; 0.6708 0.1532 0.6781; 0.8306 0.4066 0.7102; 0.6860 0.5042 0.9451; 0.8307 0.7450 0.9352; 0.8549 0.9171 0.2538; 0.6859 0.5005 0.4802; 0.8317 0.7515 0.4969; 0.6777 0.6693 0.7066; 0.8432 0.9188 0.6913", "La": "0.1138 0.7550 0.9955; 0.3398 0.0024 0.9958; 0.5147 0.2473 0.9732; 0.3468 0.0299 0.4642; 0.2973 0.1727 0.7326; 0.5069 0.4150 0.7034; 0.3177 0.6667 0.2272; 0.3025 0.4798 0.4671; 0.3231 0.6873 0.7400; 0.6830 0.9803 0.9739; 0.8787 0.4155 0.2176; 0.6933 0.6675 0.2169", "N": "0.0013 0.0068 0.2420; 0.1199 0.2699 0.2187; 0.9947 0.1678 0.4676; 0.1150 0.4112 0.4608; 0.9957 0.0129 0.7014; 0.1187 0.2640 0.7217; 0.9826 0.1606 0.9707; 0.1059 0.4054 0.9738; 0.0826 0.5540 0.2171; 0.1411 0.7771 0.2739; 0.9847 0.6575 0.4887; 0.1490 0.9298 0.4843; 0.9949 0.5040 0.7200; 0.1212 0.7700 0.6996; 0.9473 0.6403 0.9705; 0.1460 0.9371 0.9706; 0.3352 0.9568 0.2409; 0.5189 0.2429 0.2393; 0.3163 0.2380 0.4277; 0.5351 0.4131 0.4467; 0.3356 0.9601 0.7127; 0.5115 0.2222 0.6828; 0.2919 0.2050 0.0126; 0.5323 0.4352 0.9738; 0.3402 0.4273 0.1771; 0.5088 0.7547 0.2576; 0.3261 0.6879 0.4872; 0.5278 0.9095 0.4733; 0.3012 0.4735 0.7674; 0.5295 0.7525 0.6892; 0.3758 0.6427 0.9839; 0.5024 0.8767 0.9740; 0.6800 0.9901 0.2485; 0.8288 0.2294 0.2385; 0.6714 0.1564 0.4657; 0.8361 0.4140 0.4908; 0.6772 0.9939 0.6946; 0.8226 0.2442 0.6895; 0.6965 0.1649 0.9606; 0.8282 0.4033 0.9347; 0.6791 0.4797 0.2107; 0.8733 0.7694 0.2272; 0.6809 0.6604 0.4834; 0.8436 0.9151 0.4813; 0.6965 0.5125 0.7116; 0.8322 0.7567 0.7013; 0.6751 0.6663 0.9401; 0.8775 0.8912 0.9585"}}, "run_times": ["one route's r²SCAN+rVV10 relaxations and elastic bands in our DFT code, with starts and steps from PET-MAD (96 atoms): 1,797 s on 4 vCPUs (AMD EPYC).", "a search for paths with PET-MAD, and its r²SCAN+rVV10 saddles in our DFT code (96 atoms): 2,540 s on 8 vCPUs (AMD EPYC).", "a search for paths with PET-MAD, and its r²SCAN+rVV10 saddles in our DFT code (96 atoms): 4,615 s on 16 vCPUs (AMD EPYC).", "r²SCAN+rVV10 single points in our DFT code, with a search for lower electronic states and Bader charges (96 atoms): 284 s on 16 vCPUs (AMD EPYC).", "the phases, bands and saddle relaxed again in r²SCAN, in our DFT code, with steps from PET-MAD (96 atoms): 911 s on 8 vCPUs (AMD EPYC).", "r²SCAN single points in our DFT code, with a search for lower electronic states (96 atoms): 62 s on 16 vCPUs (AMD EPYC).", "the phases, bands and saddle relaxed again in PBEsol, in our DFT code, with steps from PET-MAD (96 atoms): 1,510 s on 8 vCPUs (AMD EPYC).", "PBEsol single points in our DFT code, with a search for lower electronic states (96 atoms): 52 s on 16 vCPUs (AMD EPYC).", "the phases, bands and saddle relaxed again in LDA, in our DFT code, with steps from PET-MAD (96 atoms): 1,328 s on 8 vCPUs (AMD EPYC).", "LDA single points in our DFT code, with a search for lower electronic states (96 atoms): 47 s on 16 vCPUs (AMD EPYC).", "HSE06 single points in our DFT code, with a search for lower electronic states (96 atoms): 29 s on one H200.", "r²SCAN+rVV10 single points in our DFT code, with a search for lower electronic states and Berry phases (96 atoms): 153 s on 8 vCPUs (AMD EPYC).", "r²SCAN single points in our DFT code, with a search for lower electronic states and Berry phases (96 atoms): 124 s on 16 vCPUs (Intel Xeon).", "PBEsol single points in our DFT code, with a search for lower electronic states and Berry phases (96 atoms): 82 s on 16 vCPUs (AMD EPYC).", "LDA single points in our DFT code, with a search for lower electronic states and Berry phases (96 atoms): 74 s on 16 vCPUs (AMD EPYC)."]}